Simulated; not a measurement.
{"material": "amorphous Si₅₄Al₂₄Y₂₂ oxynitride with 18% N", "nominal_atomic_percent": {"Al": 9.15, "N": 11.14, "O": 50.75, "Si": 20.58, "Y": 8.38}, "how_its_cells_were_made": "The learned potential PET-MAD-S 1.6 cooled 6 melts of about 99 atoms (starting temperature 3900 to 4500 K) at 86 to 99 K/ps, with its pressure corrected to DFT's, to 45% of their starting temperature, and then to 300 K in a few ps. VASP, in r²SCAN+rVV10 without spin, then relaxed each glass's atoms and volume at 0 K. Springs kept the hot anions from pairing. So fast a quench leaves more disorder than a real glass has, and the composition may really crystallise or unmix.", "cell": "Number 3 of 6. One cell's values scatter about the glass's.", "atoms_in_the_cell": {"Al": 9, "N": 11, "O": 49, "Si": 20, "Y": 8}, "structure": {"method": "A learned potential's quench, last relaxed in r²SCAN+rVV10 by our DFT code.", "cubic_cell_side_angstrom": 10.61, "positions_angstrom": {"Al": [[2.03, 5.88, 8.54], [9.67, 5.01, 8.65], [9.72, 1.76, 8.33], [4.79, 4.97, 2.01], [9.02, 6.48, 5.77], [5.04, 6.48, 9.5], [4.7, 3.83, 9.59], [9.52, 1.62, 5.2], [1.07, 8.91, 1.56]], "N": [[1.2, 9.01, 5.78], [0.23, 1.23, 9.68], [7.9, 4.23, 8.79], [7.41, 6.74, 4.71], [8.71, 8.27, 2.66], [4.83, 6.31, 5.37], [1.83, 10.4, 2.3], [1.25, 2.56, 2.66], [3.92, 6.39, 2.76], [10.22, 9.48, 0.58], [9.43, 7.97, 6.86]], "O": [[3.31, 6.42, 9.53], [5.7, 10.58, 6.14], [0.75, 5.47, 9.73], [2.06, 6.6, 4.85], [8.1, 1.58, 8.95], [1.78, 5.06, 1.58], [5.87, 4.53, 3.5], [5.88, 8.26, 2.9], [5.52, 10.18, 9.71], [5.39, 5.05, 8.38], [6.8, 4.52, 6.09], [7.59, 2.69, 0.76], [0.55, 9.54, 8.43], [7.61, 8.85, 8.7], [9.86, 5.26, 6.81], [5.06, 4.99, 0.26], [2.06, 3.02, 0.07], [4.37, 2.72, 6.32], [3.8, 3.49, 2.07], [3.53, 2.96, 8.62], [3.25, 10.5, 7.74], [2.54, 4.92, 7.19], [10.0, 6.23, 4.28], [3.33, 8.65, 3.97], [8.54, 0.47, 2.17], [1.59, 7.54, 0.59], [3.01, 4.35, 4.49], [10.53, 3.39, 8.66], [5.85, 0.89, 3.54], [1.74, 2.74, 6.47], [6.06, 7.51, 10.45], [9.18, 6.64, 9.27], [10.16, 6.28, 1.57], [7.42, 9.57, 0.61], [4.92, 7.86, 8.18], [0.08, 0.74, 4.2], [0.76, 8.06, 3.15], [1.49, 7.36, 7.83], [5.85, 2.51, 9.61], [2.15, 10.06, 10.45], [10.11, 1.19, 6.78], [7.24, 9.37, 4.68], [10.15, 3.49, 0.58], [2.69, 1.06, 4.47], [9.72, 3.22, 4.49], [7.84, 1.3, 5.17], [3.9, 8.95, 1.4], [4.14, 0.99, 1.16], [7.31, 6.59, 7.46]], "Si": [[2.2, 3.48, 1.65], [9.97, 7.12, 2.93], [8.49, 7.57, 8.21], [6.66, 0.3, 4.85], [3.08, 3.39, 7.1], [6.88, 4.97, 7.67], [6.21, 5.48, 4.84], [0.5, 10.25, 9.95], [1.84, 8.18, 4.51], [3.11, 10.42, 1.23], [0.53, 2.82, 10.13], [8.82, 9.63, 1.5], [1.46, 1.05, 3.36], [6.55, 8.95, 9.95], [4.26, 8.02, 2.71], [7.32, 8.09, 3.65], [0.42, 8.41, 7.15], [7.48, 2.86, 9.74], [3.51, 5.89, 4.4], [0.93, 6.07, 0.67]], "Y": [[9.46, 2.54, 2.33], [0.79, 4.43, 5.26], [5.02, 1.03, 7.97], [1.66, 0.54, 6.4], [6.31, 0.89, 1.21], [4.28, 2.51, 4.12], [3.06, 8.67, 8.93], [5.78, 8.15, 6.3]]}}, "density": {"method": "The volume that VASP's r²SCAN+rVV10 gave after the learned potential's quench.", "known_error": "It was 4% from the measured density (root mean square) in 45 oxide glasses and dense films.", "g_per_cm3": 3.41}, "thermal_conductivity": {"method": "Calculated by the harmonic theory of Allen and Feldman, in r²SCAN+rVV10 without spin, by our plane-wave PAW DFT code. That relaxed the cell's atoms again at its volume, to 0.003 eV/Å, and found its force constants by perturbation theory, at 500 eV and Γ. They were interpolated to 4×4×4 wavevectors, with the long-ranged forces of the Born charges. A mode's diffusivity sums its couplings to the others by the heat flux, and we gave that sum's delta function a Gaussian's standard deviation of 1.5 meV, which is four spacings of the lower half of the modes. The modes have Bose–Einstein statistics, and the structure is frozen at every temperature. Anharmonicity, the long free paths of sound waves, any electrons' heat and a film's interfaces are left out.", "known_error": "It usually reads low, and it failed its check on films. For about 55 bulk oxide glasses at room temperature, it gave a median 0.8 of the measured value, and 0.65 to 1.1 for eight in ten. About a quarter of those were measured as diffusivities, which we multiplied by our own heat capacities. For 19 oxide and nitride films the median was 0.8 too, but that range was 0.5 to 1.6, and it predicted the changes between one laboratory's films no better than assuming none. In–Zn and In–Ga–Zn oxides read 0.45 to 0.75, and no oxide of Hf or Zr could be checked. Other temperatures are nearly unchecked, and the cold values can be much lower still, as Si₃N₄'s was at 100 K.", "at_300_k_w_per_m_k": 0.96, "along_x_y_and_z_at_300_k_w_per_m_k": [0.967, 0.92, 0.995], "by_temperature_w_per_m_k": {"100 K": 0.429, "150 K": 0.628, "200 K": 0.773, "250 K": 0.88, "300 K": 0.96, "400 K": 1.07, "500 K": 1.13, "600 K": 1.18}}, "dielectric_response": {"method": "Perturbation theory in r²SCAN+rVV10 by our DFT code, on a shifted 2×2×2 mesh, with the ions' part from the harmonic modes at Γ. One soft mode can dominate that part in a cell.", "known_error": "These weren't themselves checked against measurements. In 356 oxide cells both constants were a median 2% above those of a method in VASP, whose static constant erred by about 25% against measured oxides. That one was 1.6 to 1.8 times too high for five of nine films with much La or Zr, and only 0.4 to 0.6 of the four highest measured constants, those of Nb₂O₅, SrTa₂O₆, LaLuO₃ and a bismuth borate.", "electronic_dielectric_constant": 3.07, "static_dielectric_constant": 9.75, "mean_born_charges_e": {"Al": 2.77, "N": -2.19, "O": -1.93, "Si": 3.2, "Y": 3.7}}, "run_times": ["r²SCAN+rVV10 relaxation, perturbation theory with a field and Allen–Feldman sums in our DFT code (97 atoms): 381 s on 16 vCPUs (AMD EPYC)."]}